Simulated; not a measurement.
{"material": "A free film of monoclinic (P2₁/c) ZrO2 with (010) faces, 6 layers of cations thick, at its crystal's own lattice, with 1 × (O replaced by 2 Cl) on each face of the cell", "series": ["A free film of monoclinic (P2₁/c) ZrO2 with (010) faces, 6 layers of cations thick, at its crystal's own lattice, with both faces ended alike. What changes is the ending.", "A free film of ZrO2 with faces that come from the fluorite cube's {100}, 6 layers of cations thick, at its crystal's own lattice, with 1 × (O replaced by 2 Cl) on each face of the cell. What changes is the phase and its face.", "A free film of a compound in the phase monoclinic (P2₁/c) with (010) faces, 6 layers of cations thick, at its crystal's own lattice, with 1 × (O replaced by 2 Cl) on each face of the cell. What changes is the compound."], "method": "Plane-wave PAW DFT in VASP 6.6.1, with static nuclei and a 600 eV cutoff, on a neutral periodic film of Zr12O22Cl4 with 14 Å of vacuum and a dipole correction. It was cut from the crystal's r²SCAN+rVV10 structure (indexed on a cell of 5.130, 5.234 and 5.291 Å at 90.0°, 99.1° and 90.0°), with a face of 5.130 × 5.291 Å at 80.9°. Energies are on a 2×2 k-mesh that is shifted off Γ. Levels are on a 2×2 one with Γ, which can miss a band's edge, and so are HSE06's energies, as differences from r²SCAN+rVV10's. One-shot HSE06 is HSE06's energy and levels on r²SCAN+rVV10's orbitals, without self-consistency. There is no vibrational energy, substrate or electrode. The learned potential PET-MAD, with an electrostatic term of ours, relaxed 549 arrangements of a face on 1 cut of the crystal, with the inside held, and then 48 whole films. It also relaxed 7 starts made from the forms that like films take at another thickness or strain, in a smaller cell or in a like compound. This film comes from such a start. With steps from PET-MAD, r²SCAN+rVV10 relaxed 4 structures, and this is the lowest that keeps the phase. The others ended +1.44, +1.45 and +1.47 eV from it. No larger cell was searched, and no other phase unless this film or a like one fell into it. Every atom was free, with no symmetry. The other functionals' values are single points on that structure and on its crystal's. By our own marks, a film keeps its phase if at most a twentieth of its middle layers' bonds break, as few are new, and as vectors they lie within 0.42 Å of the crystal's on average. A bond that moves by over 1.2 Å counts as broken.", "known_errors": ["We have no measured energy for this sort of ending.", "The crystals' ionisation energies in HSE06, one-shot or self-consistent, against 9 from photoemission on oxides and GaN: 7% off on average (our mark is 10%), and 3 are too large in size; the changes between them are 71% off (mark 50%), and 24 of 27 go the right way. This missed our marks.", "A search with twice the effort, from another seed, found a lower form, by over 0.02 J/m², in 3 of 34 films with an ending or moved ions that keep their phase. The largest gain was 0.09 J/m², or 8% of their mean surface energy.", "The records give the forms so found, but a film with no such start may have missed as much.", "In PBEsol, Quantum ESPRESSO's energies for each area differ from VASP's by 1.1% on average, in 82 of our bare films.", "On average over the 319 of our bare ZrO2 films that had both, one-shot HSE06 differs from self-consistent HSE06 by 0.2% in the energy for each area, +0.05 eV (+0.6%) in the ionisation energy and +0.12 eV (+2.4%) in the gap."], "thickness_at_the_crystal's_density_nm": 1.57, "r²SCAN+rVV10_phase": "Of the 50 bonds that its middle has as cut, it has broken 0, and it has made 0 new. As vectors they lie 0.03 Å from the crystal's. The coordination there is 6.8. So it keeps its phase.", "energies": {"about": "The film's energy over that of its crystal and the gases, for the area of its two faces, so it's their mean. The cell takes up 4 HCl and gives off 2 H2O, as free molecules at 0 K.", "surface_energy_J_per_m2": {"r²SCAN+rVV10": 0.712, "r²SCAN": 0.59, "PBEsol": 0.557, "LDA": 0.673, "one-shot HSE06": 0.491, "HSE06": 0.491, "spread_as_percent_of_the_main_value": 31}, "the_compound's_usual_phase": "monoclinic (P2₁/c)", "the_film's_energy_over_that_phase's_crystal_and_the_gases_meV_per_cation": {"r²SCAN+rVV10": 198.6, "r²SCAN": 164.4, "PBEsol": 155.1, "LDA": 187.5, "one-shot HSE06": 137.0, "HSE06": 136.8}, "coverage": "3.73 × (O replaced by 2 Cl) per nm²", "energy_of_the_change_from_the_bare_film_eV": {"for": "each (O replaced by 2 Cl)", "r²SCAN+rVV10": -1.488, "r²SCAN": -1.335, "PBEsol": -1.295, "LDA": -1.518, "one-shot HSE06": -1.344, "HSE06": -1.347, "methods_agree_on_the_sign": "yes"}}, "r²SCAN+rVV10_stress": {"about": "The film's stress beyond its crystal's, as the mean of its two faces. It's positive where a face would shrink, and x is along the cell's first axis.", "surface_stress_N_per_m": {"xx": -0.63, "yy": -0.42, "xy": -0.12}}, "levels_eV": {"the_top's_vacuum_over_the_bottom's": {"r²SCAN+rVV10": 0.0, "r²SCAN": 0.0, "PBEsol": 0.0, "LDA": 0.0, "HSE06": 0.0}, "about_the_edges": "Against the vacuum beside each face. The film's own edges are its last filled and first empty levels, wherever in the film they lie. The crystal's edges are those of the bulk, placed by the mean potential at the middle layers' cations, so they leave out surface states and confinement.", "the_film's_own_edges": {"r²SCAN+rVV10": {"top": {"ionisation_energy": 8.81, "electron_affinity": 4.56}, "bottom": {"ionisation_energy": 8.81, "electron_affinity": 4.56}, "gap": 4.25}, "one-shot HSE06": {"top": {"ionisation_energy": 9.5, "electron_affinity": 4.12}, "bottom": {"ionisation_energy": 9.51, "electron_affinity": 4.12}, "gap": 5.38}, "HSE06": {"top": {"ionisation_energy": 9.48, "electron_affinity": 4.21}, "bottom": {"ionisation_energy": 9.48, "electron_affinity": 4.21}, "gap": 5.27}}, "the_crystal's_edges": {"r²SCAN+rVV10": {"top": {"ionisation_energy": 8.84, "electron_affinity": 4.69}, "bottom": {"ionisation_energy": 8.84, "electron_affinity": 4.69}, "gap": 4.14}, "one-shot HSE06": {"top": {"ionisation_energy": 9.57, "electron_affinity": 4.26}, "bottom": {"ionisation_energy": 9.57, "electron_affinity": 4.26}, "gap": 5.31}, "HSE06": {"top": {"ionisation_energy": 9.57, "electron_affinity": 4.35}, "bottom": {"ionisation_energy": 9.57, "electron_affinity": 4.35}, "gap": 5.22}}, "change_in_the_crystal's_ionisation_energy_from_the_bare_film_as_the_faces'_mean": {"r²SCAN+rVV10": 0.76, "one-shot HSE06": 0.76, "HSE06": 0.74, "methods_agree_on_the_sign": "yes"}}, "r²SCAN+rVV10_structure": {"about": "Coordinations are Hoppe's effective ones, with their weighted bond lengths. An anion's charge is Bader's, with its hydrogens'. A face's anions are those down to 1.2 Å under its outer layer of cations.", "space_group_within_0.05_A": "P-1", "its_cut_leaves_two_like_faces": true, "the_crystal": {"coordination": 6.7, "bond_A": 2.143, "bader_charge_e": 2.67, "anions": ["4 O on 3 cations at 2.10 Å, -1.31 e", "4 O on 4 cations at 2.21 Å, -1.36 e"]}, "layers_of_cations_from_the_top": {"coordination": [5.7, 6.7, 6.8, 6.8, 6.7, 5.7], "bond_A": [2.176, 2.143, 2.144, 2.144, 2.143, 2.176], "bader_charge_e": [2.58, 2.67, 2.67, 2.67, 2.67, 2.58]}, "each_face's_anions_and_any_foreign_ones_inside": {"top": ["1 Cl on 1 cation at 2.36 Å, -0.64 e", "1 Cl on 2 cations at 2.64 Å, -0.68 e", "3 O on 3 cations at 2.09 Å, -1.28 e"], "bottom": ["1 Cl on 1 cation at 2.36 Å, -0.64 e", "1 Cl on 2 cations at 2.64 Å, -0.68 e", "3 O on 3 cations at 2.09 Å, -1.28 e"]}, "cell_A": [[5.13, 0.0, 0.0], [0.84, 5.224, 0.0], [0.0, 0.0, 33.6]], "fractional_positions": {"Cl": "0.5738 0.3397 0.7912; 0.9688 0.7956 0.7318; 0.0316 0.2052 0.2683; 0.4247 0.6608 0.2088", "Zr": "0.6965 0.2360 0.7246; 0.7192 0.7038 0.6621; 0.2881 0.2886 0.6500; 0.2755 0.7919 0.5847; 0.7262 0.2084 0.5713; 0.7224 0.7100 0.5065; 0.2781 0.2912 0.4936; 0.2743 0.7927 0.4288; 0.7250 0.2092 0.4154; 0.7123 0.7125 0.3501; 0.2813 0.2971 0.3379; 0.3038 0.7649 0.2754", "O": "0.4679 0.5100 0.6933; 0.4944 0.0237 0.6908; 0.9565 0.3295 0.6844; 0.0784 0.6697 0.6334; 0.5542 0.9775 0.6171; 0.5611 0.4829 0.6157; 0.0754 0.1679 0.6025; 0.9266 0.8351 0.5537; 0.4481 0.5188 0.5406; 0.4476 0.0187 0.5375; 0.9256 0.3349 0.5241; 0.0749 0.6663 0.4760; 0.5528 0.9824 0.4625; 0.5524 0.4823 0.4595; 0.0739 0.1660 0.4464; 0.9251 0.8332 0.3976; 0.4394 0.5182 0.3844; 0.4463 0.0236 0.3829; 0.9221 0.3313 0.3667; 0.0439 0.6713 0.3157; 0.5059 0.9773 0.3092; 0.5326 0.4910 0.3068"}}, "notes_on_the_results": {"doubts": ["It lies on another cut of the crystal than the one that breaks the fewest bonds, on which it ended higher or left its phase. Its cut leaves part of a rumpled layer on each face, so each of its layers here joins parts of two. Like films may lie on either cut, and a difference between them can be mainly due to that.", "The bare film that its change counts from lies on another cut of the crystal, so that change includes rearranging the film from one cut to the other."]}, "run_times": ["a crystal's r²SCAN+rVV10 relaxation in VASP, with steps from PET-MAD (12 atoms): 274 s on 16 vCPUs (AMD EPYC).", "a search of the faces with the learned potential PET-MAD, 5 runs (36 to 38 atoms): 97 to 191 s each on 16 vCPUs (AMD EPYC, Intel Xeon).", "a film's r²SCAN+rVV10 relaxation in VASP, with steps from PET-MAD, 5 runs (36 to 38 atoms): 477 to 1,411 s each on 16 vCPUs (AMD EPYC, Intel Xeon).", "relaxations with the learned potential PET-MAD, 5 runs (36 to 38 atoms): 16 to 37 s each on 8 vCPUs (AMD EPYC, Intel Xeon).", "a film's single points in VASP, in r²SCAN+rVV10, r²SCAN, PBEsol and the LDA, with Bader's charges by critic2, 2 runs (36 to 38 atoms): 552 to 567 s each on 16 vCPUs (AMD EPYC).", "a film's one-shot HSE06 single point in VASP, after one in r²SCAN+rVV10, 2 runs (36 to 38 atoms): 327 to 368 s each on 16 vCPUs (AMD EPYC).", "a film's HSE06 single point in VASP, after one in r²SCAN+rVV10, 2 runs (36 to 38 atoms): 2,090 to 2,613 s each on 32 vCPUs (AMD EPYC).", "a crystal's single points in VASP, in r²SCAN+rVV10, r²SCAN, PBEsol and the LDA, with Bader's charges by critic2 (12 atoms): 173 s on 8 vCPUs (AMD EPYC).", "a crystal's one-shot HSE06 single point in VASP, after one in r²SCAN+rVV10, 2 runs (12 atoms): 112 to 197 s each on 8 vCPUs (AMD EPYC).", "a crystal's HSE06 single point in VASP, after one in r²SCAN+rVV10 (12 atoms): 1,066 s on 16 vCPUs (AMD EPYC).", "a crystal's single points in VASP, in r²SCAN+rVV10, r²SCAN, PBEsol and the LDA, with Bader's charges by critic2 (12 atoms): 179 s on 16 vCPUs (AMD EPYC).", "a crystal's HSE06 single point in VASP, after one in r²SCAN+rVV10 (12 atoms): 1,148 s on 32 vCPUs (AMD EPYC).", "a molecule's r²SCAN+rVV10 relaxation in VASP, and its single points in the other functionals, 2 runs (2 to 3 atoms): 239 to 457 s each on 16 vCPUs (AMD EPYC)."]}